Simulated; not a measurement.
{"series": "the passivants of one O vacancy (at O126, a vacancy of O) in a stack of amorphous La₂O₃ on amorphous SiO₂, by the passivant", "what_changes": "the passivant", "about": "These values are gathered from the members' own records, and the series may have further members that aren't given here. A pair of members is compared in the methods that have both. The methods disagree on it if two put it in opposite orders, each by more than any stated margin, and it's otherwise too close to tell if one is within that margin. Signs are counted likewise. A percentage is null where the mean size is within the margin. Agreement between methods doesn't show that they're right.", "quantities": [{"quantity": "the binding energy against the free atoms or radicals, in eV, with the Fermi level at mid-gap in amorphous La₂O₃", "methods_and_checks": ["Plane-wave PAW DFT, with waves that fade out about a cutoff of 510 eV and end at 561, the one k-point (¼, ¼, ¼) and 0.01 eV of Gaussian smearing. The meta-GGA r²SCAN and the screened hybrid HSE06 each relaxed all the atoms, at a fixed lattice. The learned potential PET-MAD proposed the forms. Each defect is in its lowest held charge, and a group such as OH is whole unless a note says otherwise. A layer's band edges are calculated apart, in the same functional on a k-mesh, and lined up by the potential at its inner atoms. They are the bulk material's, and lack a thin layer's confinement, though a monolayer's are those of the lone sheet. A crystal's have r²SCAN's shift from spin–orbit coupling, which nothing else has, and a glass's lie in the tails of its bands. Against 10 measured activation energies of H₂'s reaction with dangling bonds and of the H's loss, with zero-point terms, HSE06 was 0.35 eV off on average (16% of their size). That missed our marks, but beat predicting no change between like cases. The others' mean misses were: HISS 0.36 eV (17%), r²SCAN 0.39 eV (18%). At the Si and Ge of a channel, its barriers counted from H₂ in the gas were on average 0.33 eV too low (21%), and its energies to free an H atom 0.48 eV too high (18%). Some of the measured barriers count from H₂ dissolved in the oxide, which could move that first error by 0.1 eV (6%) either way. Those are all in Si, SiGe, SiC or SiO₂, and no other material's, passivant's or step's energy was checked. r²SCAN's anharmonic X–H stretches were on average 2.6% from 12 measured ones, some of them on free surfaces. That failed our check, as it did no better between like cases than predicting no change. Against 10 measured levels of dangling bonds at Si and SiC under SiO₂, HSE06 was 0.58 eV off on average (28% of the gap). That failed our check, as it did no better between like cases than predicting no change. On Si its +1/0 levels were on average 0.31 eV too low (28%), and its 0/−1 levels 0.13 eV too high (12%). On SiC those of a C adatom over a second-layer C, which may not be the measured centre, were 2.01 eV too high (62%). Against 46 measured levels of main-group defects in bulk crystals, placed in the middle of such stacks' channels, HSE06 gave a value for 43, and was 0.13 eV off on average (7% of the gap). That missed our marks, but beat predicting no change between like cases. Against 24 measured levels of transition metals placed likewise, HSE06 was 0.18 eV off on average (13% of the gap). That passed our check. Against 9 measured levels in insulators, which are less surely assigned, HSE06 gave a value for 7, and was 0.54 eV off on average (8% of the insulator's calculated gap), mostly too low. That missed our marks, but beat predicting no change between like cases. Against 36 measured valence offsets at insulators, HSE06 was 0.73 eV off on average (36% of their size), mostly too low. That missed our marks, but beat predicting no change between like cases. HSE06's isotropic hyperfine couplings were a median of 22% from 9 measured ones. That missed our marks, but beat predicting no change between like cases."], "members": [{"member": "F", "note": "At mid-gap HSE06 has the charge +2 when bare, and +1 with the passivant. With the passivant: In HSE06 the search found a lower electronic state for charge −1, whose energy is given without a relaxation of its own. With the passivant: In r²SCAN the search found a lower electronic state for charge −1, whose energy is given without a relaxation of its own.", "HSE06": 5.53, "HISS": 5.55, "r²SCAN": 6.01}, {"member": "H", "note": "At mid-gap HSE06 has the charge +2 when bare, and +3 with the passivant. In HSE06's charge +3 the passivant has left the vacancy's neighbours, and bonds only to O70. That charge's energies and levels are those of the open vacancy with the passivant beside it. In HSE06's charge +2 the passivant has left the vacancy's neighbours, and bonds only to O134. That charge's energies and levels are those of the open vacancy with the passivant beside it. With the passivant: In HSE06 the search found a lower electronic state for charge −1, whose energy is given without a relaxation of its own. With the passivant: In r²SCAN the search found a lower electronic state for charge −1, whose energy is given without a relaxation of its own. With the passivant: In charge +3 the atoms ended in different forms in HSE06 and r²SCAN, so part of their difference is one of structure. With the passivant: In HSE06's charge +3 and +2 the stack has rebonded well beyond the defect, and an atom over 5 Å away has moved by over 1 Å. Its energy and levels include that rearrangement.", "r²SCAN": 2.85}]}, {"quantity": "the energy that passivation takes up, in eV, with atoms exchanged with their elements and the Fermi level at mid-gap in amorphous La₂O₃", "methods_and_checks": ["Plane-wave PAW DFT, with waves that fade out about a cutoff of 510 eV and end at 561, the one k-point (¼, ¼, ¼) and 0.01 eV of Gaussian smearing. The meta-GGA r²SCAN and the screened hybrid HSE06 each relaxed all the atoms, at a fixed lattice. The learned potential PET-MAD proposed the forms. Each defect is in its lowest held charge, and a group such as OH is whole unless a note says otherwise. A layer's band edges are calculated apart, in the same functional on a k-mesh, and lined up by the potential at its inner atoms. They are the bulk material's, and lack a thin layer's confinement, though a monolayer's are those of the lone sheet. A crystal's have r²SCAN's shift from spin–orbit coupling, which nothing else has, and a glass's lie in the tails of its bands. Against 10 measured activation energies of H₂'s reaction with dangling bonds and of the H's loss, with zero-point terms, HSE06 was 0.35 eV off on average (16% of their size). That missed our marks, but beat predicting no change between like cases. The others' mean misses were: HISS 0.36 eV (17%), r²SCAN 0.39 eV (18%). At the Si and Ge of a channel, its barriers counted from H₂ in the gas were on average 0.33 eV too low (21%), and its energies to free an H atom 0.48 eV too high (18%). Some of the measured barriers count from H₂ dissolved in the oxide, which could move that first error by 0.1 eV (6%) either way. Those are all in Si, SiGe, SiC or SiO₂, and no other material's, passivant's or step's energy was checked. r²SCAN's anharmonic X–H stretches were on average 2.6% from 12 measured ones, some of them on free surfaces. That failed our check, as it did no better between like cases than predicting no change. Against 10 measured levels of dangling bonds at Si and SiC under SiO₂, HSE06 was 0.58 eV off on average (28% of the gap). That failed our check, as it did no better between like cases than predicting no change. On Si its +1/0 levels were on average 0.31 eV too low (28%), and its 0/−1 levels 0.13 eV too high (12%). On SiC those of a C adatom over a second-layer C, which may not be the measured centre, were 2.01 eV too high (62%). Against 46 measured levels of main-group defects in bulk crystals, placed in the middle of such stacks' channels, HSE06 gave a value for 43, and was 0.13 eV off on average (7% of the gap). That missed our marks, but beat predicting no change between like cases. Against 24 measured levels of transition metals placed likewise, HSE06 was 0.18 eV off on average (13% of the gap). That passed our check. Against 9 measured levels in insulators, which are less surely assigned, HSE06 gave a value for 7, and was 0.54 eV off on average (8% of the insulator's calculated gap), mostly too low. That missed our marks, but beat predicting no change between like cases. Against 36 measured valence offsets at insulators, HSE06 was 0.73 eV off on average (36% of their size), mostly too low. That missed our marks, but beat predicting no change between like cases. HSE06's isotropic hyperfine couplings were a median of 22% from 9 measured ones. That missed our marks, but beat predicting no change between like cases."], "members": [{"member": "F", "note": "At mid-gap HSE06 has the charge +2 when bare, and +1 with the passivant. With the passivant: In HSE06 the search found a lower electronic state for charge −1, whose energy is given without a relaxation of its own. With the passivant: In r²SCAN the search found a lower electronic state for charge −1, whose energy is given without a relaxation of its own.", "HSE06": -4.75, "HISS": -4.9, "r²SCAN": -5.16}, {"member": "H", "note": "At mid-gap HSE06 has the charge +2 when bare, and +3 with the passivant. In HSE06's charge +3 the passivant has left the vacancy's neighbours, and bonds only to O70. That charge's energies and levels are those of the open vacancy with the passivant beside it. In HSE06's charge +2 the passivant has left the vacancy's neighbours, and bonds only to O134. That charge's energies and levels are those of the open vacancy with the passivant beside it. With the passivant: In HSE06 the search found a lower electronic state for charge −1, whose energy is given without a relaxation of its own. With the passivant: In r²SCAN the search found a lower electronic state for charge −1, whose energy is given without a relaxation of its own. With the passivant: In charge +3 the atoms ended in different forms in HSE06 and r²SCAN, so part of their difference is one of structure. With the passivant: In HSE06's charge +3 and +2 the stack has rebonded well beyond the defect, and an atom over 5 Å away has moved by over 1 Å. Its energy and levels include that rearrangement.", "r²SCAN": -0.51}]}, {"quantity": "the level +1/0 with the passivant, in eV over the valence edge of amorphous La₂O₃", "methods_and_checks": ["Plane-wave PAW DFT, with waves that fade out about a cutoff of 510 eV and end at 561, the one k-point (¼, ¼, ¼) and 0.01 eV of Gaussian smearing. The meta-GGA r²SCAN and the screened hybrid HSE06 each relaxed all the atoms, at a fixed lattice. The learned potential PET-MAD proposed the forms. Each defect is in its lowest held charge, and a group such as OH is whole unless a note says otherwise. A layer's band edges are calculated apart, in the same functional on a k-mesh, and lined up by the potential at its inner atoms. They are the bulk material's, and lack a thin layer's confinement, though a monolayer's are those of the lone sheet. A crystal's have r²SCAN's shift from spin–orbit coupling, which nothing else has, and a glass's lie in the tails of its bands. Against 10 measured activation energies of H₂'s reaction with dangling bonds and of the H's loss, with zero-point terms, HSE06 was 0.35 eV off on average (16% of their size). That missed our marks, but beat predicting no change between like cases. The others' mean misses were: HISS 0.36 eV (17%), r²SCAN 0.39 eV (18%). At the Si and Ge of a channel, its barriers counted from H₂ in the gas were on average 0.33 eV too low (21%), and its energies to free an H atom 0.48 eV too high (18%). Some of the measured barriers count from H₂ dissolved in the oxide, which could move that first error by 0.1 eV (6%) either way. Those are all in Si, SiGe, SiC or SiO₂, and no other material's, passivant's or step's energy was checked. r²SCAN's anharmonic X–H stretches were on average 2.6% from 12 measured ones, some of them on free surfaces. That failed our check, as it did no better between like cases than predicting no change. Against 10 measured levels of dangling bonds at Si and SiC under SiO₂, HSE06 was 0.58 eV off on average (28% of the gap). That failed our check, as it did no better between like cases than predicting no change. On Si its +1/0 levels were on average 0.31 eV too low (28%), and its 0/−1 levels 0.13 eV too high (12%). On SiC those of a C adatom over a second-layer C, which may not be the measured centre, were 2.01 eV too high (62%). Against 46 measured levels of main-group defects in bulk crystals, placed in the middle of such stacks' channels, HSE06 gave a value for 43, and was 0.13 eV off on average (7% of the gap). That missed our marks, but beat predicting no change between like cases. Against 24 measured levels of transition metals placed likewise, HSE06 was 0.18 eV off on average (13% of the gap). That passed our check. Against 9 measured levels in insulators, which are less surely assigned, HSE06 gave a value for 7, and was 0.54 eV off on average (8% of the insulator's calculated gap), mostly too low. That missed our marks, but beat predicting no change between like cases. Against 36 measured valence offsets at insulators, HSE06 was 0.73 eV off on average (36% of their size), mostly too low. That missed our marks, but beat predicting no change between like cases. HSE06's isotropic hyperfine couplings were a median of 22% from 9 measured ones. That missed our marks, but beat predicting no change between like cases."], "members": [{"member": "F", "note": "With the passivant: In HSE06 the search found a lower electronic state for charge −1, whose energy is given without a relaxation of its own. With the passivant: In r²SCAN the search found a lower electronic state for charge −1, whose energy is given without a relaxation of its own.", "HSE06": 4.14, "HISS": 4.65, "TASK": 3.86, "r²SCAN": 3.36}, {"member": "H", "note": "In HSE06's charge +3 the passivant has left the vacancy's neighbours, and bonds only to O70. That charge's energies and levels are those of the open vacancy with the passivant beside it. In HSE06's charge +2 the passivant has left the vacancy's neighbours, and bonds only to O134. That charge's energies and levels are those of the open vacancy with the passivant beside it. With the passivant: In HSE06 the search found a lower electronic state for charge −1, whose energy is given without a relaxation of its own. With the passivant: In r²SCAN the search found a lower electronic state for charge −1, whose energy is given without a relaxation of its own. With the passivant: In charge +3 the atoms ended in different forms in HSE06 and r²SCAN, so part of their difference is one of structure. With the passivant: In HSE06's charge +3 and +2 the stack has rebonded well beyond the defect, and an atom over 5 Å away has moved by over 1 Å. Its energy and levels include that rearrangement.", "HSE06": 4.13, "HISS": 4.65, "TASK": 3.83, "r²SCAN": 3.34}], "agreement": {"margin": 0.05, "HISS against HSE06": {"on_each_member's_sign": {"agree": 2, "disagree": 0}, "on_each_pair's_order": {"agree": 0, "disagree": 0, "too_close_to_tell": 1}, "mean_difference": 0.515, "mean_absolute_difference_as_percent_of_the_mean_size": 12.5, "mean_absolute_difference_in_changes_between_members_as_percent_of_their_mean_size": null}, "TASK against HSE06": {"on_each_member's_sign": {"agree": 2, "disagree": 0}, "on_each_pair's_order": {"agree": 0, "disagree": 0, "too_close_to_tell": 1}, "mean_difference": -0.29, "mean_absolute_difference_as_percent_of_the_mean_size": 7.0, "mean_absolute_difference_in_changes_between_members_as_percent_of_their_mean_size": null}, "r²SCAN against HSE06": {"on_each_member's_sign": {"agree": 2, "disagree": 0}, "on_each_pair's_order": {"agree": 0, "disagree": 0, "too_close_to_tell": 1}, "mean_difference": -0.785, "mean_absolute_difference_as_percent_of_the_mean_size": 19.0, "mean_absolute_difference_in_changes_between_members_as_percent_of_their_mean_size": null}}}, {"quantity": "the level 0/−1 with the passivant, in eV over the valence edge of amorphous La₂O₃", "methods_and_checks": ["Plane-wave PAW DFT, with waves that fade out about a cutoff of 510 eV and end at 561, the one k-point (¼, ¼, ¼) and 0.01 eV of Gaussian smearing. The meta-GGA r²SCAN and the screened hybrid HSE06 each relaxed all the atoms, at a fixed lattice. The learned potential PET-MAD proposed the forms. Each defect is in its lowest held charge, and a group such as OH is whole unless a note says otherwise. A layer's band edges are calculated apart, in the same functional on a k-mesh, and lined up by the potential at its inner atoms. They are the bulk material's, and lack a thin layer's confinement, though a monolayer's are those of the lone sheet. A crystal's have r²SCAN's shift from spin–orbit coupling, which nothing else has, and a glass's lie in the tails of its bands. Against 10 measured activation energies of H₂'s reaction with dangling bonds and of the H's loss, with zero-point terms, HSE06 was 0.35 eV off on average (16% of their size). That missed our marks, but beat predicting no change between like cases. The others' mean misses were: HISS 0.36 eV (17%), r²SCAN 0.39 eV (18%). At the Si and Ge of a channel, its barriers counted from H₂ in the gas were on average 0.33 eV too low (21%), and its energies to free an H atom 0.48 eV too high (18%). Some of the measured barriers count from H₂ dissolved in the oxide, which could move that first error by 0.1 eV (6%) either way. Those are all in Si, SiGe, SiC or SiO₂, and no other material's, passivant's or step's energy was checked. r²SCAN's anharmonic X–H stretches were on average 2.6% from 12 measured ones, some of them on free surfaces. That failed our check, as it did no better between like cases than predicting no change. Against 10 measured levels of dangling bonds at Si and SiC under SiO₂, HSE06 was 0.58 eV off on average (28% of the gap). That failed our check, as it did no better between like cases than predicting no change. On Si its +1/0 levels were on average 0.31 eV too low (28%), and its 0/−1 levels 0.13 eV too high (12%). On SiC those of a C adatom over a second-layer C, which may not be the measured centre, were 2.01 eV too high (62%). Against 46 measured levels of main-group defects in bulk crystals, placed in the middle of such stacks' channels, HSE06 gave a value for 43, and was 0.13 eV off on average (7% of the gap). That missed our marks, but beat predicting no change between like cases. Against 24 measured levels of transition metals placed likewise, HSE06 was 0.18 eV off on average (13% of the gap). That passed our check. Against 9 measured levels in insulators, which are less surely assigned, HSE06 gave a value for 7, and was 0.54 eV off on average (8% of the insulator's calculated gap), mostly too low. That missed our marks, but beat predicting no change between like cases. Against 36 measured valence offsets at insulators, HSE06 was 0.73 eV off on average (36% of their size), mostly too low. That missed our marks, but beat predicting no change between like cases. HSE06's isotropic hyperfine couplings were a median of 22% from 9 measured ones. That missed our marks, but beat predicting no change between like cases."], "members": [{"member": "F", "note": "With the passivant: In HSE06 the search found a lower electronic state for charge −1, whose energy is given without a relaxation of its own. With the passivant: In r²SCAN the search found a lower electronic state for charge −1, whose energy is given without a relaxation of its own.", "HSE06": 4.42, "HISS": 4.98, "TASK": 4.14, "r²SCAN": 3.62}, {"member": "H", "note": "In HSE06's charge +3 the passivant has left the vacancy's neighbours, and bonds only to O70. That charge's energies and levels are those of the open vacancy with the passivant beside it. In HSE06's charge +2 the passivant has left the vacancy's neighbours, and bonds only to O134. That charge's energies and levels are those of the open vacancy with the passivant beside it. With the passivant: In HSE06 the search found a lower electronic state for charge −1, whose energy is given without a relaxation of its own. With the passivant: In r²SCAN the search found a lower electronic state for charge −1, whose energy is given without a relaxation of its own. With the passivant: In charge +3 the atoms ended in different forms in HSE06 and r²SCAN, so part of their difference is one of structure. With the passivant: In HSE06's charge +3 and +2 the stack has rebonded well beyond the defect, and an atom over 5 Å away has moved by over 1 Å. Its energy and levels include that rearrangement.", "HSE06": 4.42, "HISS": 4.97, "TASK": 4.12, "r²SCAN": 3.63}], "agreement": {"margin": 0.05, "HISS against HSE06": {"on_each_member's_sign": {"agree": 2, "disagree": 0}, "on_each_pair's_order": {"agree": 0, "disagree": 0, "too_close_to_tell": 1}, "mean_difference": 0.555, "mean_absolute_difference_as_percent_of_the_mean_size": 12.6, "mean_absolute_difference_in_changes_between_members_as_percent_of_their_mean_size": null}, "TASK against HSE06": {"on_each_member's_sign": {"agree": 2, "disagree": 0}, "on_each_pair's_order": {"agree": 0, "disagree": 0, "too_close_to_tell": 1}, "mean_difference": -0.29, "mean_absolute_difference_as_percent_of_the_mean_size": 6.6, "mean_absolute_difference_in_changes_between_members_as_percent_of_their_mean_size": null}, "r²SCAN against HSE06": {"on_each_member's_sign": {"agree": 2, "disagree": 0}, "on_each_pair's_order": {"agree": 0, "disagree": 0, "too_close_to_tell": 1}, "mean_difference": -0.795, "mean_absolute_difference_as_percent_of_the_mean_size": 18.0, "mean_absolute_difference_in_changes_between_members_as_percent_of_their_mean_size": null}}}]}